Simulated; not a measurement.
{"formula": "Li2O2", "space_group": "P-6m2", "property": "lattice thermal conductivity", "of": {"temperature_K": 300}, "method": {"name": "the phonons' Boltzmann equation with three-phonon, four-phonon and isotope scattering, and wave-like tunnelling between branches, on forces from r²SCAN", "program": "The DFT code, phono3py 4.13 and FourPhonon 1.3, with our own scripts for the force constants", "known_error": "In our test of r²SCAN near 300 K on 7 crystals with such strongly damped phonons, it was typically a factor of 1.4 from the measured value, and mostly too low."}, "notes": ["The conductivity is a mean over directions, for the perfect lattice as it is at 0 K, whether or not that survives to this temperature.", "The force constants were fitted to the forces in 108 randomly displaced supercells, with Born charges found by perturbation theory with r²SCAN.", "The strongest bonds set the cubic forces' share, which says little of a loosely held atom.", "The carriers' medians are weighted by the heat that each mode carries, and that of the free path needn't be the product of the other two. These medians follow whichever modes still carry the heat, so more scattering can raise them.", "Branches are counted from the lowest at each wavevector.", "The phonons' mesh has 3,757 wavevectors, and a listed mode's share of the heat is that of all its equivalent wavevectors together. The modes nearest Γ also stand for the longer waves that the mesh misses, so their shares, and those of the lowest frequencies, depend on the mesh. The four-phonon rates are sampled at random, so the lifetime and share of a mode that is scattered mostly that way can be far off.", "Tunnelling between branches is in the conductivity, and is left out of the shares of the heat and of the medians.", "An element's sites are numbered in the order in which the structure lists them.", "Wavevectors q are in the reciprocal axes of the conventional cell.", "The remaining notes are on the crystal's structure and ground state.", "The gap in r²SCAN is typically 20 to 30% too narrow, by our tests."], "caution": "Some of these results are doubtful; see the notes after them.", "values": {"conductivity_W_per_m_K": 6.4, "conductivity_by_axis_W_per_m_K": {"a": 5.1, "b": 5.1, "c": 9.0}, "isotopically_pure_conductivity_W_per_m_K": 6.5, "conductivity_in_100_nm_grains_W_per_m_K": 5.8, "conductivity_by_axis_within_one_100_nm_grain_W_per_m_K": {"a": 4.6, "b": 4.6, "c": 8.2}, "frequency_below_which_heat_is_carried_in_100_nm_grains_cm-1": {"50%": 164, "90%": 326}, "percent_of_heat_by_the_lowest_three_branches_in_100_nm_grains": 81, "lattice_thermal_diffusivity_mm2_per_s": 1.7, "isochoric_heat_capacity_MJ_per_m3_K": 3.72, "heat_carriers": {"median_free_path_nm": 4.2, "median_speed_km_per_s": 6.6, "median_lifetime_ps": 0.7, "percent_of_heat_capacity_that_carries_half_the_heat": 3.1}, "frequency_below_which_heat_is_carried_cm-1": {"50%": 158, "90%": 319}, "percent_of_heat_by_frequency_cm-1": {"0 to 50": 3, "50 to 100": 23, "100 to 150": 22, "150 to 200": 20, "200 to 250": 12, "250 to 300": 7, "300 to 350": 5, "350 to 400": 4, "over 400": 3}, "percent_of_heat_by_branch": {"1": 22, "2": 33, "3": 27, "4": 4, "5": 5, "6": 2, "7 to 12": 7}, "modes_that_carry_the_most_heat": [{"branch": 3, "at": "q = (1/17, 0, 1/13)", "equivalent_wavevectors": 12, "frequency_cm-1": 71, "speed_km_per_s": 10.0, "lifetime_ps": 3.6, "percent_of_heat": 3.7}, {"branch": 3, "at": "q = (1/17, 0, 0)", "equivalent_wavevectors": 6, "frequency_cm-1": 66, "speed_km_per_s": 8.9, "lifetime_ps": 7.0, "percent_of_heat": 3.5}, {"branch": 2, "at": "q = (1/17, 0, 1/13)", "equivalent_wavevectors": 12, "frequency_cm-1": 65, "speed_km_per_s": 8.4, "lifetime_ps": 3.6, "percent_of_heat": 2.8}, {"branch": 3, "at": "q = (0, 0, 1/13)", "equivalent_wavevectors": 2, "frequency_cm-1": 69, "speed_km_per_s": 10, "lifetime_ps": 7.6, "percent_of_heat": 1.7}, {"branch": 3, "at": "q = (1/17, 0, 2/13)", "equivalent_wavevectors": 12, "frequency_cm-1": 136, "speed_km_per_s": 9.7, "lifetime_ps": 2.2, "percent_of_heat": 1.6}, {"branch": 2, "at": "q = (1/17, 1/17, 1/13)", "equivalent_wavevectors": 12, "frequency_cm-1": 75, "speed_km_per_s": 9.4, "lifetime_ps": 2.0, "percent_of_heat": 1.5}, {"branch": 2, "at": "q = (2/17, 1/17, 2/13)", "equivalent_wavevectors": 24, "frequency_cm-1": 140, "speed_km_per_s": 8.6, "lifetime_ps": 1.3, "percent_of_heat": 1.3}, {"branch": 2, "at": "q = (1/17, 0, 0)", "equivalent_wavevectors": 6, "frequency_cm-1": 35, "speed_km_per_s": 4.7, "lifetime_ps": 9.0, "percent_of_heat": 1.3}], "heat_capacity_weighted_anharmonic_linewidth_percent_of_frequency": 6.6, "cubic_forces_at_classical_thermal_displacements_percent_of_harmonic": 28, "four_phonon_percent_of_heat_carrying_phonons_scattering": 20, "tunnelling_percent_of_conductivity": 9}, "structure": {"cell": {"a": 3.096, "c": 3.94}, "sites": [["Li", "1a", 0, 0, 0], ["Li", "1d", "1/3", "2/3", 0.5], ["O", "2i", "2/3", "1/3", 0.1934]], "relaxed_in": "r²SCAN", "starting_structure": "a calculated one from the Alexandria database"}, "ground_state": {"method": "r²SCAN", "program": "dft", "energy_above_hull_meV_per_atom": 31, "magnetic_order": "none"}, "notes_on_the_results": {"notes": ["The conductivity would be 26% higher without four-phonon scattering, and 1% lower in the relaxation-time approximation.", "Our own correction for the longest sound waves, which phono3py's mesh samples poorly, gives 6% of the conductivity.", "The grains' walls are taken to scatter every phonon. The conductivity in grains includes 0.58 W/(m K) of tunnelling, which was calculated again with the walls' scattering added to the modes' widths. The values by axis within one grain include tunnelling.", "Tunnelling isn't calculated again for the mean values without four-phonon scattering and with one isotope of each element, but is held at 0.58 W/(m K).", "By the fitted force constants, the lowest optical mode at Γ is 250 cm⁻¹, moving the atoms mostly perpendicular to c, with 100% of its kinetic energy on O; and the lowest mode of the waves that double the cell, at A, is 70 cm⁻¹, moving the atoms mostly perpendicular to c, with 84% of its kinetic energy on O and 16% on Li (16% on Li1). A mode can be low because its atoms are heavy, so these shares needn't show which atom is held most loosely.", "At 300 K its phonons are strongly damped. Heat then also shifts their frequencies, which is left out, and can change the value by a third or more.", "A separate calculation of its harmonic spectrum, by frozen waves, found no imaginary mode at its own wavevectors.", "The remaining notes are on the crystal's structure and ground state.", "The crystal lies 31 meV per atom above another structure of this formula, one from the Materials Project in space group P6_3/mmc."]}, "run_times": {"this_property": ["Drawing of randomly displaced supercells: 1 s on 4 vCPUs (AMD EPYC).", "r²SCAN single point, 112 runs: from 4 s (16 atoms, 24 k-points) to 11 s (32 atoms, 24 k-points) on 4 vCPUs (AMD EPYC), summing to 13 min.", "r²SCAN DFPT permittivity and Born charges with their ground state (4 atoms, 567 k-points, further k-points of its own for the field's response): 11 s on 4 vCPUs (AMD EPYC).", "phono3py and FourPhonon, phonon Boltzmann transport with three-phonon scattering and randomly sampled four-phonon processes, after a fit of force constants to given forces (4 atoms, 3,757 three-phonon q-points): 3.8 min on 16 vCPUs (AMD EPYC).", "Together these used 1.9 vCPU-hours."]}}